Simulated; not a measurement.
{"formula": "Sc3ZrO", "space_group": "Cm", "property": "surface energy and work function", "of": {"face": "(0 0 1)", "terminations": ["Zr, with Sc at 0.33 Å beneath it as cut", "ScZr, with 2 Sc at 1.08 Å beneath it as cut"]}, "method": {"name": "r²SCAN on a slab", "program": "dft", "known_error": "In our r²SCAN tests on four faces of Fe and Ni, work functions were 0.25 to 1.0 eV too low, and Fe's mean surface energy matched measurement; other magnets' are untested."}, "notes": ["The slab was started in the crystal's magnetic order, and no other was tried at the face.", "The surface stress is rough: in our test on one face of a metal, it went from 0.8 to 1.9 N/m with the mesh and the thickness.", "The moments are sizes, for each element's outermost atoms, however deep those lie. Each is within a sphere whose radius is about 0.4 of its atom's shortest bond, so a change in that bond at the face changes the value by that alone.", "The cut breaks 18.0 Sc–Zr (3.20 to 3.37 Å), 15.0 Sc–Sc (3.22 to 3.51 Å) and 3.0 Zr–Zr (3.15 Å) bonds per nm², for the two new faces together.", "The slab's two sides differ, so its energy and stress are their means, and any pair of numbers is in the order of the terminations.", "The slab is bare and stoichiometric. A learned potential (PET-OMat) chose its cut and starting positions, from which r²SCAN relaxed it, with its middle held. A reconstruction may have been missed, and no other thickness was tried.", "The remaining notes are on the crystal's structure and ground state.", "r²SCAN can give a metal moments that are too large, or that the real one lacks, and can choose the wrong order."], "values": {"mean_surface_energy_J_per_m2": 1.51, "work_function_eV": [3.59, 3.37], "mean_tensile_surface_stress_averaged_over_directions_N_per_m": 0.6, "outer_atoms_move_out_from_slab_middle_A": [{"Zr": -0.2}, {"Sc": -0.07, "Zr": -0.09}], "moment_within_spheres_of_topmost_atoms_μB": [{"Zr": 0.89}, {"Zr": 0.03}], "their_moment_within_spheres_in_the_crystal_μB": [{"Zr": 0.52}, {"Zr": 0.17}]}, "structure": {"cell": {"a": 10.369, "b": 6.43, "c": 5.758, "beta": 90.08}, "sites": [["Sc", "2a", 0, 0, 0], ["Sc", "2a", 0.2385, 0, 0.6424], ["Sc", "4b", 0.0004, 0.2483, 0.4583], ["Sc", "4b", 0.2515, 0.2514, 0.1649], ["Zr", "2a", 0.5039, 0, 0.9431], ["Zr", "2a", 0.7605, 0, 0.6494], ["O", "2a", 0.1305, 0, 0.3104], ["O", "2a", 0.8724, 0, 0.3078]], "relaxed_in": "r²SCAN", "starting_structure": "a calculated one from the Alexandria database", "slab": {"atoms": 40, "thickness_A": 11.5, "surface_cell": {"a": 6.11, "b": 10.94, "gamma": 86.4}}}, "ground_state": {"method": "r²SCAN", "program": "dft", "energy_above_hull_meV_per_atom": 34, "magnetic_order": "antiferromagnetic"}, "run_times": {"this_property": ["The learned potential PET-OMat, first guess at the structure, which DFT may not use (20 atoms): 9 s on 4 vCPUs (AMD EPYC).", "The learned potential PET-OMat, screening and relaxations of candidate slabs, 4 runs: from 61 s (at most 96 atoms, 1 face) to 3.0 min (at most 96 atoms, 12 faces) on 16 vCPUs, summing to 6.5 min.", "r²SCAN relaxation in a fixed cell, 5 runs (spin-polarised, cell with vacuum): from 2.7 min (40 atoms, 24 k-points, 5 steps) to 31 min (80 atoms, 12 k-points, 8 steps) on 16 vCPUs, summing to 56 min.", "r²SCAN single point, 8 runs (spin-polarised): from 3.6 min (20 atoms, 90 k-points, cell with vacuum) to 18 min (40 atoms, 45 k-points, cell with vacuum) on 16 vCPUs, summing to 75 min.", "r²SCAN single point (80 atoms, 25 k-points, spin-polarised, cell with vacuum): 16 min on 32 vCPUs (AMD EPYC).", "r²SCAN single point (40 atoms, 270 k-points, spin-polarised): 17 s on one H100 GPU.", "Together these used 45 vCPU-hours and 17 s of an H100.", "These runs were for 5 cuts of its faces together."]}}